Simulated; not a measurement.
{"formula": "Sc2Zn3Si", "space_group": "Fmmm", "property": "relaxed structure and formation energy", "method": {"name": "r²SCAN", "program": "dft", "known_error": "On alloys and other crystals with few anions or none in our tests, it missed measured formation enthalpies by 0.05 eV per atom and volumes by 1.5% on average. Its competing phases and elements may have used any of our builds. Put on one zero, their energies agreed within 0.13 meV per atom in nine of ten, but about one magnetic run in fifty ended in another state."}, "notes": ["A learned potential took the relaxation's first steps, and DFT finished it. No distortion of lower symmetry was looked for, except any that an order of spins or orbitals brings, so the crystal may be unstable against one.", "The hull is built from a list of measured and predicted phases of these elements, in the same method. Most of those were relaxed by a learned potential and then loosely by DFT, which in a few left the potential's cell as it was.", "In our tests the cohesive energies of 22 transition metals missed by 0.4 eV per atom on average, and a compound carries its elements' errors in proportion.", "The states at the Fermi level are averaged over about 0.1 eV.", "A label such as Sc1 counts that element's sites, in the structure's order.", "The formation energy is relative to hcp Sc (ferromagnetic in r²SCAN, unlike the real metal; the moments lower that metal by about 40 meV per Sc atom), hcp Zn and diamond Si.", "Our list of phases has no other structure of this formula, so none was compared."], "caution": "Some of these results are doubtful; see the notes after them.", "structure": {"cell": {"a": 6.505, "b": 8.452, "c": 14.618}, "sites": [["Sc", "8f", 0.25, 0.25, 0.25], ["Sc", "8g", 0.2475, 0, 0], ["Zn", "8i", 0, 0, 0.167], ["Zn", "16m", 0, 0.2482, 0.4168], ["Si", "8i", 0, 0, 0.3339]], "relaxed_in": "r²SCAN", "before_relaxation": {"source": "a calculated one from the Alexandria database", "space_group": "Fmmm", "cell": {"a": 6.506, "b": 8.528, "c": 14.769}, "sites": [["Sc", "8f", 0.25, 0.25, 0.25], ["Sc", "8g", 0.2477, 0, 0], ["Zn", "8i", 0, 0, 0.1672], ["Zn", "16m", 0, 0.2481, 0.4168], ["Si", "8i", 0, 0, 0.3339]]}}, "values": {"formation_energy_eV_per_atom": -0.511, "energy_above_hull_meV_per_atom": 45, "cohesive_energy_eV_per_atom": 3.37, "band_gap_eV": 0.0, "states_at_fermi_level_per_eV_per_atom": 0.47, "unenhanced_sommerfeld_coefficient_mJ_per_K2_per_mol_of_atoms": 1.11, "density_g_per_cm3": 5.19, "volume_Å3_per_atom": 16.75, "magnetic_order": "ferromagnetic", "kind_of_order_is_decided_in_this_method": false, "net_moment_μB_per_formula_unit": 0.42, "dimensions_of_bonding": 3, "is_polar": false, "nearest_neighbours_Å": {"Zn–Si": 2.42, "Sc–Zn": 2.92}, "neighbours": {"Sc1": "8 Zn at 2.93 Å, 4 Si at 2.93 Å and 2 Sc at 3.25 Å", "Sc2": "10 Zn (2 at 2.92 and 8 at 2.93 Å), 2 Si at 2.93 Å and 2 Sc at 3.22 and 3.29 Å", "Zn1": "1 Si at 2.44 Å, 2 Zn at 2.46 Å and 6 Sc (2 at 2.92 and 4 at 2.93 Å)", "Zn2": "1 Si at 2.42 Å, 2 Zn at 2.43 and 2.46 Å and 6 Sc at 2.93 Å", "Si": "3 Zn (2 at 2.42 and 1 at 2.44 Å) and 6 Sc at 2.93 Å"}, "lowest_mixture_of_other_formulas": [{"formula": "Sc3Zn4Si2", "space_group": "P-62m", "share_of_atoms": 0.75, "formation_energy_eV_per_atom": -0.606, "structure_is_by_analogy": true}, {"formula": "ScZn2", "space_group": "P6/mmm", "share_of_atoms": 0.25, "formation_energy_eV_per_atom": -0.407, "structure_is_by_analogy": true}], "energy_above_that_mixture_meV_per_atom": 45}, "notes_on_the_results": {"notes": ["The relaxed crystal is itself among the listed phases, one from Alexandria.", "The magnetic order is undecided, since a rougher run with opposed spins, which are slight within the atomic spheres, ended near or below parallel spins and wasn't followed up. DFT often gives a metal weak moments that the real one lacks, so this one's may not be real."]}, "run_times": {"relaxation_and_ground_state": ["The learned potential PET-MAD, first guess at the structure, which DFT may not use (12 atoms): 11 s on 4 vCPUs (AMD EPYC).", "r²SCAN single point, 9 runs (12 atoms): from 9 s (48 k-points, spin-polarised) to 49 s (189 k-points, spin-polarised, light settings) on 4 vCPUs, summing to 3.5 min.", "r²SCAN single point, 10 runs (spin-polarised): from 14 s (12 atoms, 288 k-points, light settings) to 94 s (24 atoms, 144 k-points, light settings) on 16 vCPUs (AMD EPYC), summing to 6.0 min.", "r²SCAN relaxation, 2 runs (12 atoms): 19 s (504 k-points, 4 steps) and 20 s (189 k-points, spin-polarised, 5 steps) on 16 vCPUs (AMD EPYC).", "r²SCAN single point with band energies (12 atoms, 504 k-points, bands at 206 k-points, spin-polarised): 17 s on 16 vCPUs (AMD EPYC).", "Together these used 2.1 vCPU-hours."]}}